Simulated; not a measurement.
{"formula": "CsNaRhCl6", "space_group": "P312", "property": "a calculation that gave no result", "of": {"calculation": "a calculation of field gradients", "settings": {"element": "Cl", "spin_orbit": false}}, "method": {"name": "a calculation of field gradients, for the crystal as relaxed in r²SCAN+rVV10", "program": "dft"}, "notes": ["The remaining notes are on the crystal's structure and ground state.", "Without a U, the gap in r²SCAN+rVV10 of a compound with moments on an open d shell can be several times too narrow.", "r²SCAN+rVV10 can choose the wrong magnetic order, or give one to a crystal that really has none."], "caution": "The crystal's structure or ground state is in some doubt; see the notes after the results.", "structure": {"cell": {"a": 6.677, "c": 7.472}, "sites": [["Cs", "1a", 0, 0, 0], ["Na", "1d", "1/3", "2/3", 0.5], ["Rh", "1f", "2/3", "1/3", 0.5], ["Cl", "6l", 0.3848, 0.0469, 0.6798]], "relaxed_in": "r²SCAN+rVV10", "starting_structure": "a calculated one from the Alexandria database"}, "ground_state": {"method": "r²SCAN+rVV10", "program": "dft", "energy_above_hull_meV_per_atom": 104, "magnetic_order": "antiferromagnetic", "kind_of_order_is_decided_in_this_method": false}, "notes_on_the_results": {"notes": ["The electrons settled in another state when they were calculated again.", "The remaining notes are on the crystal's structure and ground state.", "The magnetic order is undecided, since the lowest states are too close to rank with confidence.", "The Rh ions lie on a symmetry axis and, by a rough count from the net moment, may have their d level partly filled. Uniform strains that split it led to no clearly lower state, but no run started from a Jahn–Teller distortion that alternates from ion to ion. So r²SCAN+rVV10 could have missed a gap that needs such a distortion, or an order of the orbitals or charges.", "The ground state leaves out spin–orbit coupling, which is strong on Rh, and can change or remove the moments, and with them the order and any gap."]}, "run_times": {"this_calculation": ["r²SCAN+rVV10 single point with electric field gradients, 3 runs (18 atoms, spin-polarised): from 9.5 min (256 k-points) to 13 min (500 k-points) on 16 vCPUs (Intel Xeon), summing to 33 min."]}}